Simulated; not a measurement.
{"formula": "La4AuGa3", "space_group": "Pmm2", "property": "orbital make-up of the electronic states", "method": {"name": "r²SCAN, with Löwdin's projections of the states", "program": "our DFT code", "known_error": "In our tests on 61 crystals, our DFT code and VASP agreed within 0.05 eV on a centre and 1 point on a share nine times in ten, but another choice of orbitals often changes a share by 10 to 60% of itself, and typically moves a centre by 0.1 eV, or by 0.3 for an early metal's d and 0.7 for a metal's p."}, "notes": ["Our DFT code projects the states on free atoms' orbitals, made orthogonal by Löwdin's method, and our own script averages over energy, so counts and shares are approximate.", "A shell's centre is the mean energy of the middle 80% of its filled states, over all its element's atoms, and its marks are the means around their 10% and 90% points. Its count includes its share of the bonds, so a formally empty shell has one too.", "Energies are from the Fermi level, and states are counted down to −12 eV, or −17 for La 5d, Ga 4s and Ga 4p. A shell may have gaps between its marks, so its centre is a mean and needn't be a level. Weight in a distant band can pull a mark far out, and the centre too.", "Densities of states are of both spins, and are converged to about 5%, except beside narrow peaks and in dips. Those at the Fermi level are averaged over about 0.1 eV, so beside a steep edge they take in its tail.", "The rest of the states lies in shells that aren't named, such as most elements' outer s, or in no orbital, as between the atoms. Most metals' empty p shells aren't projected on, so their neighbours' counts and shares take in part of that weight.", "The d shell of La is wide enough to take in part of the neighbours' states, so its weight in the filled states and at the Fermi level can be too high.", "The f shell of La is empty in the free atom, so its count is mixed in from other states, and its weight in the filled states and at the Fermi level depends much on the projection.", "These states are calculated without spin–orbit coupling, which would split Au 5d."], "structure": {"cell": {"a": 4.364, "b": 4.53, "c": 11.306}, "sites": [["La", "1a", 0, 0, 0], ["La", "1b", 0, 0.5, 0.4979], ["La", "1c", 0.5, 0, 0.279], ["La", "1d", 0.5, 0.5, 0.7748], ["Au", "1a", 0, 0, 0.7155], ["Ga", "1b", 0, 0.5, 0.2061], ["Ga", "1c", 0.5, 0, 0.5641], ["Ga", "1d", 0.5, 0.5, 0.0705]], "relaxed_in": "r²SCAN", "starting_structure": "a calculated one from the Alexandria database"}, "values": {"filled_shells": {"La 5d": {"electrons_per_atom": 2.1, "centre_eV": -1.6, "lower_mark_eV": -5.5, "upper_mark_eV": -0.2}, "La 4f": {"electrons_per_atom": 0.1, "centre_eV": -1.14, "lower_mark_eV": -4.7, "upper_mark_eV": -0.1}, "Au 5d": {"electrons_per_atom": 9.5, "centre_eV": -4.95, "lower_mark_eV": -5.3, "upper_mark_eV": -4.4}, "Ga 4s": {"electrons_per_atom": 1.1, "centre_eV": -5.89, "lower_mark_eV": -7.4, "upper_mark_eV": -3.2}, "Ga 4p": {"electrons_per_atom": 2.2, "centre_eV": -1.47, "lower_mark_eV": -4.9, "upper_mark_eV": -0.3}}, "states_at_the_fermi_level_per_eV_per_atom": 0.81, "mean_states_per_eV_per_atom_in_ranges_from_the_fermi_level": {"−1.5 to 0 eV": 0.9, "−0.3 to 0 eV": 1.0, "0 to 0.3 eV": 1.0, "0 to 1.5 eV": 0.87}, "shares_at_the_fermi_level_percent": {"La 5d": 55, "Ga 4p": 26, "La 4f": 6, "Au 5d": 1, "Ga 4s": 1, "the rest": 11}, "states_at_the_fermi_level_per_eV_per_atom_of_its_element": {"La 5d": 0.89, "La 4f": 0.096, "Au 5d": 0.089, "Ga 4s": 0.019, "Ga 4p": 0.57}}, "ground_state": {"method": "r²SCAN", "program": "our DFT code", "energy_above_hull_meV_per_atom": 44, "magnetic_order": "none"}, "notes_on_the_results": {"notes": ["Within 1.5 eV of the Fermi level the density of states, per eV and atom and averaged over about 0.1 eV, is highest (1.24) at +0.30 eV. Within 1.5 eV of the Fermi level it is lowest (0.64) at +1.10 eV."]}, "run_times": {"this_property": ["Our DFT code, r²SCAN single point with density of states (8 atoms, 256 k-points, 1,350-point k-mesh for the density of states): 52 s on 16 vCPUs (AMD EPYC)."]}}